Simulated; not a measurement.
{"formula": "In2CrF4", "space_group": "I4/mmm", "property": "orbital make-up of the electronic states", "method": {"name": "r²SCAN+U (U = 1 eV on Cr), with Löwdin's projections of the states", "program": "our DFT code", "known_error": "In our tests on eleven compounds of Cr to Ni, VASP's U, which acts on other orbitals than our DFT code's, gave the d states 1 to 9 points more of the valence edge, in one made the lowest empty state another band's, and moved the d states' centre up by up to 0.4 eV and the anion's p down by up to 0.6 in the five where those were compared, while another choice of orbitals often changes a share by 10 to 60% of itself."}, "notes": ["Our DFT code projects the states on free atoms' orbitals, made orthogonal by Löwdin's method, and our own script averages over energy, so counts and shares are approximate.", "A shell's centre is the mean energy of the middle 80% of its filled states, over all its element's atoms, and its marks are the means around their 10% and 90% points. Its count includes its share of the bonds, so a formally empty shell has one too.", "What a shell has below the lowest energy that is counted, as in the 2s bands of N, O and F, is left out, so its count can be short.", "Energies are from the Fermi level, and states are counted down to −12 eV, or −17 for In 5s. A shell may have gaps between its marks, so its centre is a mean and needn't be a level. Weight in a distant band can pull a mark far out, and the centre too.", "The U lowers the filled states of the shell that it acts on and raises the empty ones, so these figures depend on its size.", "Densities of states are of both spins, and are converged to about 5%, except beside narrow peaks and in dips. Those at the Fermi level are averaged over about 0.1 eV, so beside a steep edge they take in its tail.", "The rest of the states lies in shells that aren't named, such as most elements' outer s, or in no orbital, as between the atoms. Most metals' empty p shells aren't projected on, so their neighbours' counts and shares take in part of that weight.", "These states are calculated without spin–orbit coupling, which would split In 5p.", "The remaining notes are on the crystal's structure and ground state.", "r²SCAN+U can choose the wrong magnetic order, or give one to a crystal that really has none."], "caution": "The crystal's structure or ground state is in some doubt; see the notes after the results.", "structure": {"cell": {"a": 4.195, "c": 13.849}, "sites": [["In", "4e", 0, 0, 0.3512], ["Cr", "2a", 0, 0, 0], ["F", "4c", 0, 0.5, 0], ["F", "4e", 0, 0, 0.1411]], "relaxed_in": "r²SCAN+U (U = 1 eV on Cr)", "starting_structure": "a calculated one from the Alexandria database"}, "values": {"filled_shells": {"In 5s": {"electrons_per_atom": 1.8, "centre_eV": -4.71, "lower_mark_eV": -8.2, "upper_mark_eV": -3.6}, "In 5p": {"electrons_per_atom": 0.6, "centre_eV": -6.24, "lower_mark_eV": -8.2, "upper_mark_eV": -1.2}, "Cr 3d": {"electrons_per_atom": 4.3, "centre_eV": -3.17, "lower_mark_eV": -8.0, "upper_mark_eV": -0.9}, "F 2p": {"electrons_per_atom": 5.6, "centre_eV": -7.13, "lower_mark_eV": -8.4, "upper_mark_eV": -5.7}}, "states_at_the_fermi_level_per_eV_per_atom": 0.19, "mean_states_per_eV_per_atom_in_ranges_from_the_fermi_level": {"−1.5 to 0 eV": 0.095, "−0.3 to 0 eV": 0.13, "0 to 0.3 eV": 0.26, "0 to 1.5 eV": 0.42}, "shares_at_the_fermi_level_percent": {"In 5p": 55, "Cr 3d": 27, "F 2p": 8, "In 5s": 3, "the rest": 7}, "states_at_the_fermi_level_per_eV_per_atom_of_its_element": {"In 5s": 0.017, "In 5p": 0.37, "Cr 3d": 0.36, "F 2p": 0.027}}, "ground_state": {"method": "r²SCAN+U", "program": "our DFT code", "energy_above_hull_meV_per_atom": 179, "magnetic_order": "ferromagnetic", "kind_of_order_is_decided_in_this_method": false}, "notes_on_the_results": {"notes": ["Within 1.5 eV of the Fermi level the density of states, per eV and atom and averaged over about 0.1 eV, is highest (0.73) at +0.60 eV. It stays above half of that from +0.33 to +0.88 eV. Unaveraged, it is under 0.002, as in a gap or a very light band, from about −1.84 to −1.49 eV.", "The remaining notes are on the crystal's structure and ground state.", "The magnetic order is undecided, since the lowest states are too close to rank with confidence.", "The electrons with a U may settle in several states, and this is the lowest that a search found in this cell.", "The crystal comes out as a metal with its U, which suits insulators: a U favours moments, and an order of charges or orbitals that would open a gap can be missed."]}, "run_times": {"this_property": ["Our DFT code, r²SCAN+U single point with density of states (7 atoms, 9×9×9 k-mesh, 16×16×16 k-mesh for the density of states, spin-polarised): 36 s on 16 vCPUs (Intel Xeon)."]}}